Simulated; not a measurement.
{"formula": "Zr5Pb3", "space_group": "P6_3/mcm", "property": "optical response and colour of a metal", "method": {"name": "r²SCAN", "program": "dft", "known_error": "In our tests on 21 metals, its reflectance near 633 nm missed the measured one by 4 percentage points in the median, but by 19 to 28 in copper, TiN and AuAl₂, and in an earlier test by 38 in VN."}, "notes": ["The spectrum is that of independent particles, without local fields or spin–orbit coupling. The free electrons' damping isn't calculated, but taken as 0.1 eV. The transitions between bands are smeared by 0.1 eV, and their lifetimes, which would smooth peaks and dips, are left out.", "A reflectance is a flat surface's at normal incidence, and the colour is that of its mirror reflection in daylight. They and ε are means over polarisations. The film is free-standing and has that mean ε, and the sunlight is AM1.5G. The sphere is far smaller than the wavelength, and a value for a range is a mean over photon energy.", "The lowest plasmon is taken as the first energy at which ε₁ rises through zero with an ε₂ under 2, or under 5 if that zero is sharp. The strongest peak of energy loss can lie far higher. Over 8 eV ε₁ often grazes zero, so the plasmon can be many eV wide, and another zero could have counted. Its energy hasn't been tested against measurement."], "structure": {"cell": {"a": 8.626, "c": 5.863}, "sites": [["Zr", "4d", "1/3", "2/3", 0], ["Zr", "6g", 0.2478, 0, 0.25], ["Pb", "6g", 0.6099, 0, 0.25]], "relaxed_in": "r²SCAN", "starting_structure": "a measured one from the Crystallography Open Database"}, "values": {"unscreened_plasma_energy_of_free_electrons_eV": 2.41, "least_unscreened_plasma_energy_over_polarisations_eV": 1.96, "polarisation_of_plasmon_and_onset": "along c", "lowest_plasmon_eV": 15.58, "interband_onset_eV": null, "reflectance_percent": {"450 nm": 43, "550 nm": 52, "633 nm": 53, "650 nm": 54}, "permittivity_at_633_nm": {"ε1": 1.7, "ε2": 21}, "interband_ε2": {"0.5 eV": 47, "0.75 eV": 29, "1 eV": 19, "1.25 eV": 22, "1.5 eV": 24, "2 eV": 20, "3 eV": 12, "5 eV": 12}, "colour_CIELAB": {"L*": 77, "a*": -2, "b*": 8, "C*": 8}, "sunlight_absorbed_by_an_opaque_piece_percent": 49, "daylight_through_a_10_nm_film_percent": 24, "width_of_hyperbolic_range_eV": 0.0, "absorption_of_a_small_sphere_in_water_um2_per_um3": {"400 to 700 nm": 15, "700 to 1350 nm": 4.4}, "mean_interband_ε2_from_800_to_2500_nm": 26}, "ground_state": {"method": "r²SCAN", "program": "dft", "energy_above_hull_meV_per_atom": 0, "magnetic_order": "none"}, "notes_on_the_results": {"notes": ["The free electrons' plasma energy is 2.41 eV (2.0 across c and 3.1 along c). The plasmon is given for light polarised along c, where the crystal conducts best. That polarisation's ε₁ first rises through zero at 1.04 eV, but with an ε₂ of 22 that is too damped to count as a plasmon. The lowest zero that is sharp, or has little loss, is the plasmon at 15.58 eV.", "Up to 8 eV, the mean ε₂ of the transitions between bands has local peaks of 27 at 1.7 eV and 15 at 4.5 eV. For light polarised along c, the ε₂ of the transitions between bands is already over 1 at 0.3 eV, the lowest energy that is looked at, so no onset is given. A clear window, in which it stays under 1 just above the plasmon, is looked for only where the plasmon lies under 5 eV.", "At 633 nm, by axis, ε is 4.6 + 18i across c and −3.9 + 28i along c. Depending on the polarisation, it reflects 48% across c and 62% along c, a contrast of 13 points by the unrounded values.", "The absorption of a small sphere of it in water has no strong, clear peak between 0.5 and 5 eV, but rises to 42 μm² per μm³ by 5 eV. The sphere's plasmon needs ε₁ near −3.5 and a small ε₂.", "From 1.85 eV to 2.88 eV, ε₁ is negative for one polarisation and positive for another, and that is the widest of several such stretches. But to count as hyperbolic it has to be larger in size than ε₂ in both, and no such range is 0.05 eV wide. Within that stretch it comes nearest at 2.27 eV, where ε is 3.5 + 18i across c and −4.0 + 20i along c."]}, "run_times": {"this_property": ["r²SCAN single point with independent-particle optics (16 atoms, 200 k-points, 156 empty bands): 50 min on 4 vCPUs (AMD EPYC)."]}}